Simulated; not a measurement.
{"formula": "K4CeBi3S8", "space_group": "R-3m", "property": "magnetic ground state among collinear orders", "method": {"name": "r²SCAN+rVV10", "program": "dft", "known_error": "On compounds of Ce, Yb and the actinides in our tests, it told rightly whether a magnet has a net moment or is an antiferromagnet in 29 of 41, and gave moments to 30 of 43 that have no magnetic order."}, "notes": ["The moments are spins alone, and a site's is that within a sphere whose radius is about 0.4 of its atom's shortest bond.", "r²SCAN leaves the 4f electron of trivalent Ce at the Fermi level, which can make an insulator a metal. A partly filled 4f shell has several states in r²SCAN, and a calculation can end in one that is up to 0.1 eV per atom above the lowest.", "The ground state leaves out spin–orbit coupling, which may narrow or close its gap.", "Beside the open 4f shell of trivalent Ce, Eu or Yb, the gap in r²SCAN+rVV10 usually opens at the 4f levels, and was 4 to 8 times too narrow in our tests on five oxides.", "The moment on Ce is the spin alone, without the orbital moment, which opposes the spin and is usually larger."], "caution": "Some of these results are doubtful; see the notes after them.", "structure": {"cell": {"a": 8.274, "c": 21.923}, "sites": [["K", "3a", 0, 0, 0], ["K", "9e", 0.5, 0, 0], ["Ce", "3b", 0, 0, 0.5], ["Bi", "9d", 0.5, 0, 0.5], ["S", "6c", 0, 0, 0.2381], ["S", "18h", 0.1673, 0.8327, 0.571]], "relaxed_in": "r²SCAN+rVV10", "starting_structure": "a calculated one from the Alexandria database"}, "values": {"magnetic_order": "ferromagnetic", "kind_of_order_is_decided_in_this_method": false, "net_moment_μB_per_formula_unit": 1.0, "magnetisation_T": 0.027, "site_moments_μB": {"Ce": 0.99}, "list_of_orders": null}, "ground_state": {"method": "r²SCAN+rVV10", "program": "dft", "energy_above_hull_meV_per_atom": 1}, "notes_on_the_results": {"notes": ["The magnetic order is undecided, since the lowest states are too close to rank with confidence. One of them has opposed spins and no net moment, and the values are for another.", "No state is clearly lower than this one, of those found from five collinear starts. With the full k-points, and relaxed only where that promised a gain, the best other state lies 0.1 meV per Ce lower. That is so slight that parallel spins are shown by convention.", "The rougher runs and the final ones disagree by far more than their k-points explain, so they probably reached different fillings of the orbitals. So the differences from parallel spins in rougher runs aren't couplings of the spins, and the order is in doubt.", "Two rougher runs on one structure, from the same starting spins, ended 20 meV per atom apart, probably in different states of the electrons, so the differences between the crystal's magnetic orders are in doubt.", "Its bands and formation energy have no values with spin–orbit coupling, since the further runs for that didn't find the crystal's gap again, even without the coupling.", "The sizes of their spin moments in μB with the coupling, and in brackets without it, are: Ce 0.94 (0.97), net 0.94 (0.98) per formula unit."]}}